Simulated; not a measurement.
{"formula": "NaZnP", "space_group": "P4/nmm", "property": "elastic stiffness", "method": {"name": "r²SCAN, from the stresses under strains of about 1% with the atoms relaxed, at 0 K", "program": "dft", "known_error": "In our tests of r²SCAN on semiconductors and insulators without moments, the bulk modulus was typically 6% from the measured one (167 crystals), and the shear modulus 4%, mostly too high (57)."}, "notes": ["The constants are the independent ones, in Voigt's notation, with x along a and y in the plane of a and b.", "The first three moduli are a polycrystal's, as Hill's means of Reuss's and Voigt's bounds, and they give the sound speeds and the Debye temperature. The hydrostatic bulk modulus is a single crystal's, in the limit of zero pressure. The minimum conductivity is Cahill's estimate of what vibrations alone would carry in the same solid fully disordered, at high temperature, and isn't the crystal's.", "An elastically stable crystal can still have unstable vibrations.", "The remaining notes are on the crystal's structure and ground state.", "A real form can lie above another if it is made at high pressure or temperature. DFT can also misrank two forms, as r²SCAN puts rutile above anatase, and hcp Co above bcc.", "The gap in r²SCAN is typically 20 to 30% too narrow, by our tests."], "caution": "The crystal's structure or ground state is in some doubt; see the notes after the results.", "structure": {"origin_choice": 2, "cell": {"a": 4.03, "c": 6.864}, "sites": [["Na", "2c", 0.25, 0.25, 0.3552], ["Zn", "2a", 0.75, 0.25, 0], ["P", "2c", 0.25, 0.25, 0.7886]], "relaxed_in": "r²SCAN", "starting_structure": "a calculated one from the Materials Project"}, "values": {"bulk_modulus_GPa": 49.4, "shear_modulus_GPa": 30.0, "young_modulus_GPa": 74.9, "poisson_ratio": 0.25, "elastically_stable": true, "elastic_constants_GPa": {"C11": 116, "C12": 18.5, "C13": 24.3, "C33": 82.2, "C44": 28.0, "C66": 19.1}, "density_g_per_cm3": 3.55, "hydrostatic_bulk_modulus_GPa": 49.0, "bulk_modulus_bounds_GPa": [49.0, 49.8], "shear_modulus_bounds_GPa": [28.6, 31.5], "universal_anisotropy_index": 0.53, "bulk_over_shear_modulus": 1.64, "young_moduli_along_x_y_z_GPa": [108, 108, 73.4], "linear_compressibilities_along_x_y_z_per_TPa": [5.86, 5.86, 8.7], "longitudinal_sound_speed_km_per_s": 5.02, "transverse_sound_speed_km_per_s": 2.91, "mean_sound_speed_km_per_s": 3.23, "debye_temperature_K": 363, "minimum_lattice_thermal_conductivity_W_per_m_K": 0.86}, "ground_state": {"method": "r²SCAN", "program": "dft", "energy_above_hull_meV_per_atom": 21, "magnetic_order": "none"}, "notes_on_the_results": {"notes": ["The remaining notes are on the crystal's structure and ground state.", "The crystal lies 21 meV per atom above another structure of this formula, one built by analogy with a form of KZnP, in space group P6_3/mmc."]}, "run_times": {"this_property": ["r²SCAN relaxation in a fixed cell for the elastic constants, 4 runs (6 atoms, 150 k-points): from 11 s to 15 s (both of those: 4 steps) on 4 vCPUs (AMD EPYC), summing to 55 s."]}}